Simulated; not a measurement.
{"material": "amorphous Hf₀.₆Ti₀.₄O₂ on GaN", "family": "amorphous insulators on GaN and silicon carbide", "design": {"channel": "GaN", "host": "Hf", "guest": "Ti", "share": 0.4, "nitrogen": 0}, "what": "one periodic stack of amorphous Hf₀.₆Ti₀.₄O₂ and GaN(0001), with two interfaces", "formula": "Ga120Hf21Ti14H18N120O79", "method": "Quenched from the melt with the learned potential PET-MAD, and partly relaxed in r²SCAN with the channel's inner planes held. The barriers use this stack's line-up, HSE06 edges for the channel, and dielectric-dependent PBE0 edges for the vibrating glass. The channel is two mirrored halves, whose backs are capped with hydrogen and face each other across a gap.", "check_against_measurements": {"summary": "Barriers for holes were compared with 18 photoemission values from three groups, mostly of simple oxides on GaN. A change of insulator within one group's values was 0.63 eV off, against 1.03 eV for predicting no change, but among the metal oxides alone it was hardly better than predicting no change. Barriers for electrons failed the same check (1.6 eV off, no better than no change), and oxynitrides, the interface's own dipole and the other properties are unchecked.", "properties": {"barrier for holes": {"bar": "missed, with an error in a change of 0.63 eV, where 0.5 was allowed and predicting no change gives 1.03", "least_change_taken_as_resolved": "0.65 eV"}}, "failed": {"barrier for electrons": "an error in a change of 1.63 eV, against a bar of 0.50 and 1.60 for predicting no change"}}, "known_limit": "Against 12 measured cases on GaN and SiC, ten of this method's conduction edges were within about 0.8 eV, as often high as low. MgO's was about 3 eV too low, and that of an oxide of Al and Ti 1.5 eV too high. So a change in the barrier for electrons between insulators was no better than predicting none.", "caveats": ["By our own rule, a cell is partly crystallised if its cations' strongest Bragg peak is over half a perfect crystal's. Glassy ones have 0.15 to 0.4 of it, and some lie between.", "The hybrid's gaps of these glasses can miss those of real films by about 2 eV either way. Silica's is 9.9 eV against a measured 8.9 (Afanas'ev and Stesmans, 2000), and MgO's barriers on GaN are 2.3 eV for holes and 0.1 for electrons, against a measured 1.2 and 2.8 (Supardan and colleagues, 2019)."], "against_photoemission": "This very pair wasn't compared. In the check's HfO₂ on GaN, the barrier for holes is 0.31 eV above the median of 2 series of measurements (whose values span 1.3 eV). This design may miss by another amount.", "quench_ps": 13.8, "partly_crystallised": false, "strongest_bragg_peak_of_the_cations": 0.282, "barriers_ev": {"electrons": 1.015, "holes": 1.163}, "r2scan_gap_at_one_k_point_ev": 1.921, "largest_force_left_ev_angstrom": 0.114, "structure_from_learned_potential": {"lattice_angstrom": [[9.567, 5.524, 0.0], [-9.567, 5.524, 0.0], [0.0, 0.0, 44.516]], "sites_fractional": [["Ga", 0.9959, 0.5003, 0.63], ["Ga", 0.1626, 0.8323, 0.6309], ["Ga", 0.9952, 0.9979, 0.6325], ["Ga", 0.1609, 0.3325, 0.627], ["Ga", 0.338, 0.6681, 0.6305], ["Ga", 0.3313, 0.1676, 0.6315], ["Ga", 0.4996, 0.4998, 0.6297], ["Ga", 0.666, 0.8331, 0.6312], ["Ga", 0.5055, 0.9997, 0.6329], ["Ga", 0.6603, 0.3295, 0.6285], ["Ga", 0.8319, 0.6657, 0.6312], ["Ga", 0.8295, 0.1683, 0.6293], ["N", 0.1672, 0.6647, 0.6166], ["N", 0.3351, 0.0003, 0.6186], ["N", 0.1609, 0.1625, 0.6162], ["N", 0.3319, 0.5002, 0.6154], ["N", 0.5011, 0.833, 0.6158], ["N", 0.4953, 0.332, 0.615], ["N", 0.6666, 0.6663, 0.6163], ["N", 0.831, 0.0008, 0.6167], ["N", 0.663, 0.165, 0.6151], ["N", 0.8311, 0.5005, 0.616], ["N", 0.9964, 0.8328, 0.6162], ["N", 0.9968, 0.3361, 0.6146], ["Ga", 0.1671, 0.6663, 0.5725], ["Ga", 0.3343, 0.0002, 0.5733], ["Ga", 0.1657, 0.165, 0.5722], ["Ga", 0.3337, 0.5009, 0.5717], ["Ga", 0.5005, 0.8336, 0.5723], ["Ga", 0.4989, 0.333, 0.5717], ["Ga", 0.667, 0.6669, 0.5723], ["Ga", 0.8333, 0.9999, 0.5726], ["Ga", 0.6658, 0.1657, 0.5718], ["Ga", 0.8333, 0.5006, 0.572], ["Ga", 0.9994, 0.8334, 0.5725], ["Ga", 0.9993, 0.3339, 0.5713], ["N", 0.0, 0.5, 0.5576], ["N", 0.1667, 0.8333, 0.5576], ["N", 0.0, 0.0, 0.5576], ["N", 0.1667, 0.3333, 0.5576], ["N", 0.3333, 0.6667, 0.5576], ["N", 0.3333, 0.1667, 0.5576], ["N", 0.5, 0.5, 0.5576], ["N", 0.6667, 0.8333, 0.5576], ["N", 0.5, 0.0, 0.5576], ["N", 0.6667, 0.3333, 0.5576], ["N", 0.8333, 0.6667, 0.5576], ["N", 0.8333, 0.1667, 0.5576], ["Ga", 0.0, 0.5, 0.5136], ["Ga", 0.1667, 0.8333, 0.5136], ["Ga", 0.0, 0.0, 0.5136], ["Ga", 0.1667, 0.3333, 0.5136], ["Ga", 0.3333, 0.6667, 0.5136], ["Ga", 0.3333, 0.1667, 0.5136], ["Ga", 0.5, 0.5, 0.5136], ["Ga", 0.6667, 0.8333, 0.5136], ["Ga", 0.5, 0.0, 0.5136], ["Ga", 0.6667, 0.3333, 0.5136], ["Ga", 0.8333, 0.6667, 0.5136], ["Ga", 0.8333, 0.1667, 0.5136], ["N", 0.1667, 0.6667, 0.4992], ["N", 0.3333, 1.0, 0.4992], ["N", 0.1667, 0.1667, 0.4992], ["N", 0.3333, 0.5, 0.4992], ["N", 0.5, 0.8333, 0.4992], ["N", 0.5, 0.3333, 0.4992], ["N", 0.6667, 0.6667, 0.4992], ["N", 0.8333, 1.0, 0.4992], ["N", 0.6667, 0.1667, 0.4992], ["N", 0.8333, 0.5, 0.4992], ["N", 0.0, 0.8333, 0.4992], ["N", 1.0, 0.3333, 0.4992], ["Ga", 0.1667, 0.6667, 0.4552], ["Ga", 0.3333, 1.0, 0.4552], ["Ga", 0.1667, 0.1667, 0.4552], ["Ga", 0.3333, 0.5, 0.4552], ["Ga", 0.5, 0.8333, 0.4552], ["Ga", 0.5, 0.3333, 0.4552], ["Ga", 0.6667, 0.6667, 0.4552], ["Ga", 0.8333, 1.0, 0.4552], ["Ga", 0.6667, 0.1667, 0.4552], ["Ga", 0.8333, 0.5, 0.4552], ["Ga", 0.0, 0.8333, 0.4552], ["Ga", 1.0, 0.3333, 0.4552], ["N", 0.0, 0.5, 0.4409], ["N", 0.1667, 0.8333, 0.4409], ["N", 0.0, 0.0, 0.4409], ["N", 0.1667, 0.3333, 0.4409], ["N", 0.3333, 0.6667, 0.4409], ["N", 0.3333, 0.1667, 0.4409], ["N", 0.5, 0.5, 0.4409], ["N", 0.6667, 0.8333, 0.4409], ["N", 0.5, 0.0, 0.4409], ["N", 0.6667, 0.3333, 0.4409], ["N", 0.8333, 0.6667, 0.4409], ["N", 0.8333, 0.1667, 0.4409], ["Ga", 0.0, 0.5, 0.3969], ["Ga", 0.1667, 0.8333, 0.3969], ["Ga", 0.0, 0.0, 0.3969], ["Ga", 0.1667, 0.3333, 0.3969], ["Ga", 0.3333, 0.6667, 0.3969], ["Ga", 0.3333, 0.1667, 0.3969], ["Ga", 0.5, 0.5, 0.3969], ["Ga", 0.6667, 0.8333, 0.3969], ["Ga", 0.5, 0.0, 0.3969], ["Ga", 0.6667, 0.3333, 0.3969], ["Ga", 0.8333, 0.6667, 0.3969], ["Ga", 0.8333, 0.1667, 0.3969], ["N", 0.1667, 0.6667, 0.3825], ["N", 0.3333, 1.0, 0.3825], ["N", 0.1667, 0.1667, 0.3825], ["N", 0.3333, 0.5, 0.3825], ["N", 0.5, 0.8333, 0.3825], ["N", 0.5, 0.3333, 0.3825], ["N", 0.6667, 0.6667, 0.3825], ["N", 0.8333, 1.0, 0.3825], ["N", 0.6667, 0.1667, 0.3825], ["N", 0.8333, 0.5, 0.3825], ["N", 0.0, 0.8333, 0.3825], ["N", 1.0, 0.3333, 0.3825], ["H", 0.3333, 1.0, 0.3596], ["H", 0.1667, 0.1667, 0.3596], ["H", 0.3333, 0.5, 0.3596], ["H", 0.5, 0.8333, 0.3596], ["H", 0.6667, 0.6667, 0.3596], ["H", 0.6667, 0.1667, 0.3596], ["H", 0.8333, 0.5, 0.3596], ["H", 0.0, 0.8333, 0.3596], ["H", 1.0, 0.3333, 0.3596], ["Ga", 1.0, 0.4983, 0.0004], ["Ga", 0.1626, 0.8265, 0.0015], ["Ga", 0.9938, 0.9931, 0.0003], ["Ga", 0.167, 0.3376, 0.9998], ["Ga", 0.3393, 0.6676, 0.0007], ["Ga", 0.3327, 0.1653, 0.0073], ["Ga", 0.4995, 0.5003, 0.0015], ["Ga", 0.6686, 0.8355, 0.0003], ["Ga", 0.5023, 0.9975, 0.0006], ["Ga", 0.6678, 0.3348, 0.9997], ["Ga", 0.8339, 0.6668, 0.9983], ["Ga", 0.8364, 0.1665, 0.9994], ["N", 0.1694, 0.6625, 0.0146], ["N", 0.3325, 0.9972, 0.014], ["N", 0.164, 0.1654, 0.0128], ["N", 0.3335, 0.4981, 0.0155], ["N", 0.5028, 0.8339, 0.0161], ["N", 0.4995, 0.3319, 0.0155], ["N", 0.6684, 0.6675, 0.0139], ["N", 0.8335, 0.001, 0.0153], ["N", 0.6684, 0.1683, 0.0132], ["N", 0.8338, 0.5016, 0.014], ["N", 0.9972, 0.8303, 0.0155], ["N", 0.0002, 0.3318, 0.0153], ["Ga", 0.1671, 0.6651, 0.0583], ["Ga", 0.3333, 0.9979, 0.059], ["Ga", 0.1643, 0.1666, 0.0586], ["Ga", 0.3332, 0.5, 0.0587], ["Ga", 0.5006, 0.8329, 0.0589], ["Ga", 0.5017, 0.3348, 0.0594], ["Ga", 0.6679, 0.6677, 0.0579], ["Ga", 0.8329, 0.0002, 0.0585], ["Ga", 0.6677, 0.1672, 0.0577], ["Ga", 0.834, 0.5011, 0.0579], ["Ga", 0.9987, 0.8324, 0.0586], ["Ga", 0.9998, 0.333, 0.0584], ["N", 0.0, 0.5, 0.0727], ["N", 0.1667, 0.8333, 0.0727], ["N", 0.0, 0.0, 0.0727], ["N", 0.1667, 0.3333, 0.0727], ["N", 0.3333, 0.6667, 0.0727], ["N", 0.3333, 0.1667, 0.0727], ["N", 0.5, 0.5, 0.0727], ["N", 0.6667, 0.8333, 0.0727], ["N", 0.5, 0.0, 0.0727], ["N", 0.6667, 0.3333, 0.0727], ["N", 0.8333, 0.6667, 0.0727], ["N", 0.8333, 0.1667, 0.0727], ["Ga", 0.0, 0.5, 0.1167], ["Ga", 0.1667, 0.8333, 0.1167], ["Ga", 0.0, 0.0, 0.1167], ["Ga", 0.1667, 0.3333, 0.1167], ["Ga", 0.3333, 0.6667, 0.1167], ["Ga", 0.3333, 0.1667, 0.1167], ["Ga", 0.5, 0.5, 0.1167], ["Ga", 0.6667, 0.8333, 0.1167], ["Ga", 0.5, 0.0, 0.1167], ["Ga", 0.6667, 0.3333, 0.1167], ["Ga", 0.8333, 0.6667, 0.1167], ["Ga", 0.8333, 0.1667, 0.1167], ["N", 0.1667, 0.6667, 0.1311], ["N", 0.3333, 1.0, 0.1311], ["N", 0.1667, 0.1667, 0.1311], ["N", 0.3333, 0.5, 0.1311], ["N", 0.5, 0.8333, 0.1311], ["N", 0.5, 0.3333, 0.1311], ["N", 0.6667, 0.6667, 0.1311], ["N", 0.8333, 1.0, 0.1311], ["N", 0.6667, 0.1667, 0.1311], ["N", 0.8333, 0.5, 0.1311], ["N", 0.0, 0.8333, 0.1311], ["N", 1.0, 0.3333, 0.1311], ["Ga", 0.1667, 0.6667, 0.175], ["Ga", 0.3333, 1.0, 0.175], ["Ga", 0.1667, 0.1667, 0.175], ["Ga", 0.3333, 0.5, 0.175], ["Ga", 0.5, 0.8333, 0.175], ["Ga", 0.5, 0.3333, 0.175], ["Ga", 0.6667, 0.6667, 0.175], ["Ga", 0.8333, 1.0, 0.175], ["Ga", 0.6667, 0.1667, 0.175], ["Ga", 0.8333, 0.5, 0.175], ["Ga", 0.0, 0.8333, 0.175], ["Ga", 1.0, 0.3333, 0.175], ["N", 0.0, 0.5, 0.1894], ["N", 0.1667, 0.8333, 0.1894], ["N", 0.0, 0.0, 0.1894], ["N", 0.1667, 0.3333, 0.1894], ["N", 0.3333, 0.6667, 0.1894], ["N", 0.3333, 0.1667, 0.1894], ["N", 0.5, 0.5, 0.1894], ["N", 0.6667, 0.8333, 0.1894], ["N", 0.5, 0.0, 0.1894], ["N", 0.6667, 0.3333, 0.1894], ["N", 0.8333, 0.6667, 0.1894], ["N", 0.8333, 0.1667, 0.1894], ["Ga", 0.0, 0.5, 0.2334], ["Ga", 0.1667, 0.8333, 0.2334], ["Ga", 0.0, 0.0, 0.2334], ["Ga", 0.1667, 0.3333, 0.2334], ["Ga", 0.3333, 0.6667, 0.2334], ["Ga", 0.3333, 0.1667, 0.2334], ["Ga", 0.5, 0.5, 0.2334], ["Ga", 0.6667, 0.8333, 0.2334], ["Ga", 0.5, 0.0, 0.2334], ["Ga", 0.6667, 0.3333, 0.2334], ["Ga", 0.8333, 0.6667, 0.2334], ["Ga", 0.8333, 0.1667, 0.2334], ["N", 0.1667, 0.6667, 0.2477], ["N", 0.3333, 1.0, 0.2477], ["N", 0.1667, 0.1667, 0.2477], ["N", 0.3333, 0.5, 0.2477], ["N", 0.5, 0.8333, 0.2477], ["N", 0.5, 0.3333, 0.2477], ["N", 0.6667, 0.6667, 0.2477], ["N", 0.8333, 1.0, 0.2477], ["N", 0.6667, 0.1667, 0.2477], ["N", 0.8333, 0.5, 0.2477], ["N", 0.0, 0.8333, 0.2477], ["N", 1.0, 0.3333, 0.2477], ["H", 0.3333, 1.0, 0.2707], ["H", 0.1667, 0.1667, 0.2707], ["H", 0.3333, 0.5, 0.2707], ["H", 0.5, 0.8333, 0.2707], ["H", 0.6667, 0.6667, 0.2707], ["H", 0.6667, 0.1667, 0.2707], ["H", 0.8333, 0.5, 0.2707], ["H", 0.0, 0.8333, 0.2707], ["H", 1.0, 0.3333, 0.2707], ["O", 0.7921, 0.0106, 0.7756], ["O", 0.9603, 0.9519, 0.9602], ["Hf", 0.2215, 0.9504, 0.8215], ["O", 0.5592, 0.604, 0.8442], ["O", 0.8348, 0.5932, 0.7343], ["Hf", 0.5837, 0.9821, 0.8686], ["O", 0.4966, 0.4915, 0.9604], ["Hf", 0.3919, 0.6278, 0.8281], ["O", 0.0702, 0.0034, 0.8104], ["O", 0.0871, 0.1705, 0.8572], ["O", 0.1531, 0.8523, 0.781], ["O", 0.3442, 0.8559, 0.7116], ["O", 0.9534, 0.8701, 0.745], ["O", 0.6518, 0.3315, 0.669], ["Hf", 0.8249, 0.8147, 0.6969], ["O", 0.3971, 0.901, 0.9041], ["O", 0.8591, 0.2127, 0.6691], ["O", 0.6861, 0.8209, 0.7282], ["O", 0.3684, 0.2008, 0.89], ["O", 0.037, 0.3321, 0.8277], ["Hf", 0.3254, 0.9366, 0.7513], ["O", 0.6406, 0.1699, 0.889], ["Ti", 0.8493, 0.0032, 0.9313], ["O", 0.3331, 0.1792, 0.8231], ["O", 0.2562, 0.6024, 0.7952], ["O", 0.3226, 0.3725, 0.7269], ["Hf", 0.0134, 0.8178, 0.9325], ["O", 0.418, 0.7833, 0.8548], ["Hf", 0.2636, 0.6943, 0.89], ["Hf", 0.0564, 0.5145, 0.8121], ["O", 0.4942, 0.9671, 0.9604], ["Ti", 0.6598, 0.4932, 0.9369], ["O", 0.1131, 0.735, 0.834], ["O", 0.5281, 0.4976, 0.9065], ["O", 0.8116, 0.6459, 0.6747], ["Hf", 0.6104, 0.9998, 0.7894], ["O", 0.8496, 0.7313, 0.8575], ["Ti", 0.997, 0.3257, 0.6923], ["O", 0.6093, 0.3637, 0.7302], ["O", 0.1621, 0.9636, 0.8671], ["O", 0.642, 0.3551, 0.9598], ["Hf", 0.4507, 0.3943, 0.8685], ["Ti", 0.5179, 0.1955, 0.8231], ["O", 0.0436, 0.1623, 0.7769], ["O", 0.9011, 0.4864, 0.849], ["O", 0.3054, 0.4146, 0.8429], ["Ti", 0.9365, 0.9585, 0.7787], ["O", 0.4695, 0.4892, 0.6707], ["Hf", 0.3563, 0.5046, 0.9312], ["Hf", 0.7881, 0.4613, 0.6952], ["O", 0.5571, 0.9892, 0.6718], ["O", 0.3869, 0.6763, 0.961], ["Hf", 0.4396, 0.3255, 0.7556], ["O", 0.4128, 0.9992, 0.7962], ["Hf", 0.1689, 0.2283, 0.8138], ["Ti", 0.318, 0.3466, 0.6855], ["O", 0.872, 0.1664, 0.9585], ["Ti", 0.5889, 0.7137, 0.7613], ["O", 0.4296, 0.6864, 0.9079], ["Ti", 0.9863, 0.716, 0.7574], ["Hf", 0.2481, 0.4862, 0.7531], ["Hf", 0.5204, 0.8463, 0.7004], ["O", 0.5732, 0.5514, 0.7658], ["Ti", 0.0031, 0.3425, 0.9366], ["O", 0.1183, 0.72, 0.7349], ["O", 0.4048, 0.0196, 0.8527], ["O", 0.3548, 0.6925, 0.6731], ["O", 0.932, 0.9269, 0.9062], ["O", 0.6782, 0.9605, 0.9095], ["O", 0.3151, 0.1952, 0.6721], ["O", 0.1694, 0.505, 0.9125], ["O", 0.5277, 0.9569, 0.749], ["O", 0.1963, 0.9973, 0.9233], ["Hf", 0.7534, 0.397, 0.7616], ["O", 0.982, 0.1973, 0.7193], ["O", 0.638, 0.1104, 0.8301], ["O", 0.5735, 0.3141, 0.7897], ["O", 0.5912, 0.3338, 0.8522], ["O", 0.1894, 0.5603, 0.8544], ["O", 0.6796, 0.8653, 0.959], ["O", 0.3406, 0.1189, 0.7488], ["O", 0.7999, 0.7944, 0.7973], ["O", 0.1518, 0.4954, 0.7162], ["O", 0.3066, 0.3717, 0.7833], ["O", 0.0459, 0.4064, 0.7726], ["O", 0.7389, 0.2154, 0.7767], ["O", 0.7104, 0.9116, 0.8502], ["Hf", 0.1013, 0.3571, 0.872], ["Ti", 0.7275, 0.7689, 0.8362], ["O", 0.0068, 0.1767, 0.9149], ["O", 0.7567, 0.4677, 0.9044], ["O", 0.9811, 0.4987, 0.6742], ["O", 0.4212, 0.6661, 0.7428], ["O", 0.8125, 0.6525, 0.955], ["Ti", 0.7641, 0.3458, 0.8793], ["Hf", 0.1815, 0.6804, 0.6939], ["Hf", 0.1308, 0.1093, 0.8956], ["O", 0.9608, 0.9629, 0.6732], ["O", 0.0705, 0.7105, 0.8981], ["O", 0.5455, 0.7802, 0.7991], ["O", 0.1114, 0.7813, 0.9632], ["O", 0.8531, 0.3542, 0.7263], ["O", 0.1264, 0.791, 0.6703], ["Hf", 0.908, 0.2164, 0.7573], ["O", 0.1764, 0.3705, 0.9587], ["O", 0.9208, 0.5584, 0.7861], ["O", 0.9684, 0.4479, 0.9604], ["Ti", 0.9718, 0.6703, 0.861], ["Ti", 0.522, 0.8517, 0.9376], ["Ti", 0.3275, 0.0213, 0.8898], ["O", 0.9244, 0.3367, 0.8947], ["O", 0.6651, 0.811, 0.673], ["O", 0.2605, 0.3437, 0.8981], ["O", 0.1555, 0.3415, 0.6694]]}, "structure_after_r2scan": {"lattice_angstrom": [[9.567, 5.524, 0.0], [-9.567, 5.524, 0.0], [0.0, 0.0, 44.516]], "sites_fractional": [["Ga", 0.9969, 0.5007, 0.6303], ["Ga", 0.1625, 0.8317, 0.6305], ["Ga", 0.9951, 0.9977, 0.6319], ["Ga", 0.1612, 0.3333, 0.6272], ["Ga", 0.3375, 0.669, 0.6304], ["Ga", 0.331, 0.1678, 0.6313], ["Ga", 0.4986, 0.4995, 0.6292], ["Ga", 0.6655, 0.8328, 0.6304], ["Ga", 0.5064, 0.0008, 0.6321], ["Ga", 0.6613, 0.3305, 0.6283], ["Ga", 0.8314, 0.6655, 0.6308], ["Ga", 0.8303, 0.1687, 0.6295], ["N", 0.1672, 0.6648, 0.6163], ["N", 0.3351, 0.0005, 0.6184], ["N", 0.161, 0.1633, 0.6161], ["N", 0.3317, 0.501, 0.6152], ["N", 0.5008, 0.8332, 0.6154], ["N", 0.4955, 0.3319, 0.615], ["N", 0.6663, 0.6658, 0.6159], ["N", 0.831, 0.0012, 0.6164], ["N", 0.6648, 0.1666, 0.615], ["N", 0.8319, 0.501, 0.6159], ["N", 0.9962, 0.8326, 0.616], ["N", 0.9973, 0.3366, 0.6146], ["Ga", 0.167, 0.666, 0.5724], ["Ga", 0.3343, 0.0004, 0.5732], ["Ga", 0.1656, 0.1653, 0.5722], ["Ga", 0.3335, 0.501, 0.5717], ["Ga", 0.5003, 0.8335, 0.5721], ["Ga", 0.499, 0.333, 0.5717], ["Ga", 0.667, 0.6667, 0.5721], ["Ga", 0.8333, 0.0001, 0.5725], ["Ga", 0.6662, 0.1661, 0.5718], ["Ga", 0.8336, 0.5007, 0.572], ["Ga", 0.9992, 0.8333, 0.5723], ["Ga", 0.9994, 0.3341, 0.5714], ["N", 0.0, 0.5, 0.5576], ["N", 0.1667, 0.8333, 0.5576], ["N", 0.0, 0.0, 0.5576], ["N", 0.1667, 0.3333, 0.5576], ["N", 0.3333, 0.6667, 0.5576], ["N", 0.3333, 0.1667, 0.5576], ["N", 0.5, 0.5, 0.5576], ["N", 0.6667, 0.8333, 0.5576], ["N", 0.5, 0.0, 0.5576], ["N", 0.6667, 0.3333, 0.5576], ["N", 0.8333, 0.6667, 0.5576], ["N", 0.8333, 0.1667, 0.5576], ["Ga", 0.0, 0.5, 0.5136], ["Ga", 0.1667, 0.8333, 0.5136], ["Ga", 0.0, 0.0, 0.5136], ["Ga", 0.1667, 0.3333, 0.5136], ["Ga", 0.3333, 0.6667, 0.5136], ["Ga", 0.3333, 0.1667, 0.5136], ["Ga", 0.5, 0.5, 0.5136], ["Ga", 0.6667, 0.8333, 0.5136], ["Ga", 0.5, 0.0, 0.5136], ["Ga", 0.6667, 0.3333, 0.5136], ["Ga", 0.8333, 0.6667, 0.5136], ["Ga", 0.8333, 0.1667, 0.5136], ["N", 0.1667, 0.6667, 0.4992], ["N", 0.3333, 1.0, 0.4992], ["N", 0.1667, 0.1667, 0.4992], ["N", 0.3333, 0.5, 0.4992], ["N", 0.5, 0.8333, 0.4992], ["N", 0.5, 0.3333, 0.4992], ["N", 0.6667, 0.6667, 0.4992], ["N", 0.8333, 1.0, 0.4992], ["N", 0.6667, 0.1667, 0.4992], ["N", 0.8333, 0.5, 0.4992], ["N", 0.0, 0.8333, 0.4992], ["N", 1.0, 0.3333, 0.4992], ["Ga", 0.1667, 0.6667, 0.4552], ["Ga", 0.3333, 1.0, 0.4552], ["Ga", 0.1667, 0.1667, 0.4552], ["Ga", 0.3333, 0.5, 0.4552], ["Ga", 0.5, 0.8333, 0.4552], ["Ga", 0.5, 0.3333, 0.4552], ["Ga", 0.6667, 0.6667, 0.4552], ["Ga", 0.8333, 1.0, 0.4552], ["Ga", 0.6667, 0.1667, 0.4552], ["Ga", 0.8333, 0.5, 0.4552], ["Ga", 0.0, 0.8333, 0.4552], ["Ga", 1.0, 0.3333, 0.4552], ["N", 0.0, 0.5, 0.4409], ["N", 0.1667, 0.8333, 0.4409], ["N", 0.0, 0.0, 0.4409], ["N", 0.1667, 0.3333, 0.4409], ["N", 0.3333, 0.6667, 0.4409], ["N", 0.3333, 0.1667, 0.4409], ["N", 0.5, 0.5, 0.4409], ["N", 0.6667, 0.8333, 0.4409], ["N", 0.5, 0.0, 0.4409], ["N", 0.6667, 0.3333, 0.4409], ["N", 0.8333, 0.6667, 0.4409], ["N", 0.8333, 0.1667, 0.4409], ["Ga", 0.0, 0.5, 0.3969], ["Ga", 0.1667, 0.8333, 0.3969], ["Ga", 0.0, 0.0, 0.3969], ["Ga", 0.1667, 0.3333, 0.3969], ["Ga", 0.3333, 0.6667, 0.3969], ["Ga", 0.3333, 0.1667, 0.3969], ["Ga", 0.5, 0.5, 0.3969], ["Ga", 0.6667, 0.8333, 0.3969], ["Ga", 0.5, 0.0, 0.3969], ["Ga", 0.6667, 0.3333, 0.3969], ["Ga", 0.8333, 0.6667, 0.3969], ["Ga", 0.8333, 0.1667, 0.3969], ["N", 0.1667, 0.6667, 0.3825], ["N", 0.3333, 1.0, 0.3825], ["N", 0.1667, 0.1667, 0.3825], ["N", 0.3333, 0.5, 0.3825], ["N", 0.5, 0.8333, 0.3825], ["N", 0.5, 0.3333, 0.3825], ["N", 0.6667, 0.6667, 0.3825], ["N", 0.8333, 1.0, 0.3825], ["N", 0.6667, 0.1667, 0.3825], ["N", 0.8333, 0.5, 0.3825], ["N", 0.0, 0.8333, 0.3825], ["N", 1.0, 0.3333, 0.3825], ["H", 0.3333, 1.0, 0.3596], ["H", 0.1667, 0.1667, 0.3596], ["H", 0.3333, 0.5, 0.3596], ["H", 0.5, 0.8333, 0.3596], ["H", 0.6667, 0.6667, 0.3596], ["H", 0.6667, 0.1667, 0.3596], ["H", 0.8333, 0.5, 0.3596], ["H", 0.0, 0.8333, 0.3596], ["H", 1.0, 0.3333, 0.3596], ["Ga", 0.0008, 0.4994, 1.0], ["Ga", 0.1646, 0.8278, 0.0013], ["Ga", 0.9961, 0.9949, 0.0001], ["Ga", 0.1692, 0.3397, 0.9994], ["Ga", 0.3412, 0.6695, 0.0002], ["Ga", 0.3343, 0.1666, 0.0069], ["Ga", 0.5013, 0.5015, 0.0014], ["Ga", 0.6704, 0.837, 0.9999], ["Ga", 0.5042, 0.9992, 0.0001], ["Ga", 0.669, 0.3358, 0.9991], ["Ga", 0.8354, 0.6683, 0.9981], ["Ga", 0.8388, 0.1681, 0.9989], ["N", 0.1707, 0.6635, 0.0144], ["N", 0.3344, 0.9985, 0.0139], ["N", 0.1659, 0.1672, 0.0129], ["N", 0.3357, 0.5004, 0.0153], ["N", 0.5048, 0.8356, 0.0157], ["N", 0.5013, 0.3331, 0.0153], ["N", 0.6702, 0.6692, 0.0138], ["N", 0.8353, 0.0024, 0.015], ["N", 0.6706, 0.1699, 0.0129], ["N", 0.8347, 0.5026, 0.0138], ["N", 0.9989, 0.8314, 0.0153], ["N", 0.0021, 0.3335, 0.015], ["Ga", 0.1672, 0.6652, 0.0581], ["Ga", 0.3336, 0.998, 0.0589], ["Ga", 0.1645, 0.1669, 0.0584], ["Ga", 0.3333, 0.5003, 0.0585], ["Ga", 0.5008, 0.8331, 0.0586], ["Ga", 0.502, 0.335, 0.0592], ["Ga", 0.6682, 0.6681, 0.0579], ["Ga", 0.833, 0.0004, 0.0583], ["Ga", 0.668, 0.1675, 0.0575], ["Ga", 0.834, 0.5012, 0.0577], ["Ga", 0.9987, 0.8324, 0.0584], ["Ga", 0.9999, 0.3332, 0.0582], ["N", 0.0, 0.5, 0.0727], ["N", 0.1667, 0.8333, 0.0727], ["N", 0.0, 0.0, 0.0727], ["N", 0.1667, 0.3333, 0.0727], ["N", 0.3333, 0.6667, 0.0727], ["N", 0.3333, 0.1667, 0.0727], ["N", 0.5, 0.5, 0.0727], ["N", 0.6667, 0.8333, 0.0727], ["N", 0.5, 0.0, 0.0727], ["N", 0.6667, 0.3333, 0.0727], ["N", 0.8333, 0.6667, 0.0727], ["N", 0.8333, 0.1667, 0.0727], ["Ga", 0.0, 0.5, 0.1167], ["Ga", 0.1667, 0.8333, 0.1167], ["Ga", 0.0, 0.0, 0.1167], ["Ga", 0.1667, 0.3333, 0.1167], ["Ga", 0.3333, 0.6667, 0.1167], ["Ga", 0.3333, 0.1667, 0.1167], ["Ga", 0.5, 0.5, 0.1167], ["Ga", 0.6667, 0.8333, 0.1167], ["Ga", 0.5, 0.0, 0.1167], ["Ga", 0.6667, 0.3333, 0.1167], ["Ga", 0.8333, 0.6667, 0.1167], ["Ga", 0.8333, 0.1667, 0.1167], ["N", 0.1667, 0.6667, 0.1311], ["N", 0.3333, 1.0, 0.1311], ["N", 0.1667, 0.1667, 0.1311], ["N", 0.3333, 0.5, 0.1311], ["N", 0.5, 0.8333, 0.1311], ["N", 0.5, 0.3333, 0.1311], ["N", 0.6667, 0.6667, 0.1311], ["N", 0.8333, 1.0, 0.1311], ["N", 0.6667, 0.1667, 0.1311], ["N", 0.8333, 0.5, 0.1311], ["N", 0.0, 0.8333, 0.1311], ["N", 1.0, 0.3333, 0.1311], ["Ga", 0.1667, 0.6667, 0.175], ["Ga", 0.3333, 1.0, 0.175], ["Ga", 0.1667, 0.1667, 0.175], ["Ga", 0.3333, 0.5, 0.175], ["Ga", 0.5, 0.8333, 0.175], ["Ga", 0.5, 0.3333, 0.175], ["Ga", 0.6667, 0.6667, 0.175], ["Ga", 0.8333, 1.0, 0.175], ["Ga", 0.6667, 0.1667, 0.175], ["Ga", 0.8333, 0.5, 0.175], ["Ga", 0.0, 0.8333, 0.175], ["Ga", 1.0, 0.3333, 0.175], ["N", 0.0, 0.5, 0.1894], ["N", 0.1667, 0.8333, 0.1894], ["N", 0.0, 0.0, 0.1894], ["N", 0.1667, 0.3333, 0.1894], ["N", 0.3333, 0.6667, 0.1894], ["N", 0.3333, 0.1667, 0.1894], ["N", 0.5, 0.5, 0.1894], ["N", 0.6667, 0.8333, 0.1894], ["N", 0.5, 0.0, 0.1894], ["N", 0.6667, 0.3333, 0.1894], ["N", 0.8333, 0.6667, 0.1894], ["N", 0.8333, 0.1667, 0.1894], ["Ga", 0.0, 0.5, 0.2334], ["Ga", 0.1667, 0.8333, 0.2334], ["Ga", 0.0, 0.0, 0.2334], ["Ga", 0.1667, 0.3333, 0.2334], ["Ga", 0.3333, 0.6667, 0.2334], ["Ga", 0.3333, 0.1667, 0.2334], ["Ga", 0.5, 0.5, 0.2334], ["Ga", 0.6667, 0.8333, 0.2334], ["Ga", 0.5, 0.0, 0.2334], ["Ga", 0.6667, 0.3333, 0.2334], ["Ga", 0.8333, 0.6667, 0.2334], ["Ga", 0.8333, 0.1667, 0.2334], ["N", 0.1667, 0.6667, 0.2477], ["N", 0.3333, 1.0, 0.2477], ["N", 0.1667, 0.1667, 0.2477], ["N", 0.3333, 0.5, 0.2477], ["N", 0.5, 0.8333, 0.2477], ["N", 0.5, 0.3333, 0.2477], ["N", 0.6667, 0.6667, 0.2477], ["N", 0.8333, 1.0, 0.2477], ["N", 0.6667, 0.1667, 0.2477], ["N", 0.8333, 0.5, 0.2477], ["N", 0.0, 0.8333, 0.2477], ["N", 1.0, 0.3333, 0.2477], ["H", 0.3333, 1.0, 0.2707], ["H", 0.1667, 0.1667, 0.2707], ["H", 0.3333, 0.5, 0.2707], ["H", 0.5, 0.8333, 0.2707], ["H", 0.6667, 0.6667, 0.2707], ["H", 0.6667, 0.1667, 0.2707], ["H", 0.8333, 0.5, 0.2707], ["H", 0.0, 0.8333, 0.2707], ["H", 1.0, 0.3333, 0.2707], ["O", 0.7937, 0.0084, 0.775], ["O", 0.9693, 0.9593, 0.9598], ["Hf", 0.2327, 0.9578, 0.8223], ["O", 0.5694, 0.614, 0.8444], ["O", 0.8513, 0.6015, 0.7342], ["Hf", 0.5909, 0.9898, 0.8688], ["O", 0.5017, 0.4955, 0.9605], ["Hf", 0.402, 0.6371, 0.8285], ["O", 0.0834, 0.0114, 0.8114], ["O", 0.099, 0.1781, 0.8578], ["O", 0.1648, 0.8625, 0.7815], ["O", 0.3516, 0.8692, 0.7104], ["O", 0.9545, 0.8733, 0.7476], ["O", 0.6572, 0.3341, 0.6687], ["Hf", 0.8221, 0.8144, 0.6962], ["O", 0.4079, 0.9079, 0.904], ["O", 0.8666, 0.2147, 0.669], ["O", 0.6856, 0.8289, 0.7267], ["O", 0.379, 0.2108, 0.8902], ["O", 0.0444, 0.3365, 0.8283], ["Hf", 0.3342, 0.9462, 0.751], ["O", 0.648, 0.1782, 0.8893], ["Ti", 0.8564, 0.0101, 0.9314], ["O", 0.3456, 0.1877, 0.8226], ["O", 0.2636, 0.6027, 0.7953], ["O", 0.3324, 0.3804, 0.7269], ["Hf", 0.0208, 0.8245, 0.9324], ["O", 0.4241, 0.7924, 0.8547], ["Hf", 0.2716, 0.701, 0.8902], ["Hf", 0.0655, 0.5179, 0.8125], ["O", 0.5023, 0.9744, 0.9599], ["Ti", 0.6657, 0.4992, 0.9373], ["O", 0.1214, 0.7414, 0.8344], ["O", 0.5389, 0.5082, 0.9066], ["O", 0.8103, 0.6461, 0.6742], ["Hf", 0.6154, 0.0061, 0.7897], ["O", 0.8613, 0.7379, 0.8601], ["Ti", 0.9981, 0.3299, 0.6934], ["O", 0.6227, 0.3773, 0.7304], ["O", 0.1751, 0.9743, 0.8676], ["O", 0.646, 0.3571, 0.959], ["Hf", 0.4614, 0.4043, 0.8688], ["Ti", 0.5284, 0.2064, 0.8232], ["O", 0.0454, 0.165, 0.779], ["O", 0.9094, 0.4908, 0.8491], ["O", 0.317, 0.4217, 0.8423], ["Ti", 0.9406, 0.9616, 0.7812], ["O", 0.4667, 0.4872, 0.6698], ["Hf", 0.3639, 0.5111, 0.9312], ["Hf", 0.7905, 0.464, 0.6953], ["O", 0.5651, 0.994, 0.6703], ["O", 0.3904, 0.6816, 0.9605], ["Hf", 0.45, 0.3355, 0.7559], ["O", 0.4236, 0.0111, 0.796], ["Hf", 0.1787, 0.2342, 0.8145], ["Ti", 0.3168, 0.3467, 0.6857], ["O", 0.8775, 0.1712, 0.9581], ["Ti", 0.5847, 0.7254, 0.7599], ["O", 0.4387, 0.6925, 0.9073], ["Ti", 0.9964, 0.7239, 0.7587], ["Hf", 0.252, 0.4881, 0.753], ["Hf", 0.5239, 0.8532, 0.6997], ["O", 0.5741, 0.5648, 0.764], ["Ti", 0.0106, 0.3495, 0.9366], ["O", 0.1316, 0.735, 0.7356], ["O", 0.415, 0.0289, 0.8532], ["O", 0.356, 0.6981, 0.6726], ["O", 0.9404, 0.936, 0.9061], ["O", 0.6863, 0.9662, 0.9095], ["O", 0.3127, 0.1954, 0.6715], ["O", 0.1767, 0.5105, 0.9126], ["O", 0.534, 0.9614, 0.7489], ["O", 0.2038, 0.004, 0.9235], ["Hf", 0.7657, 0.4038, 0.7618], ["O", 0.9923, 0.2037, 0.7201], ["O", 0.6457, 0.1193, 0.8302], ["O", 0.587, 0.3269, 0.7895], ["O", 0.6023, 0.346, 0.8522], ["O", 0.1994, 0.5662, 0.8546], ["O", 0.6856, 0.8673, 0.9585], ["O", 0.354, 0.1304, 0.7476], ["O", 0.8092, 0.8006, 0.8012], ["O", 0.1557, 0.5, 0.716], ["O", 0.3108, 0.3724, 0.7828], ["O", 0.0501, 0.4097, 0.7726], ["O", 0.745, 0.2187, 0.7761], ["O", 0.7174, 0.9217, 0.8498], ["Hf", 0.1076, 0.3623, 0.8725], ["Ti", 0.7403, 0.7771, 0.8394], ["O", 0.0136, 0.1857, 0.9141], ["O", 0.7644, 0.4783, 0.9044], ["O", 0.9837, 0.5011, 0.674], ["O", 0.4175, 0.6728, 0.7411], ["O", 0.8187, 0.6588, 0.955], ["Ti", 0.7713, 0.3538, 0.8801], ["Hf", 0.1865, 0.6874, 0.6949], ["Hf", 0.1408, 0.1181, 0.8962], ["O", 0.9587, 0.9593, 0.6724], ["O", 0.0824, 0.7185, 0.8983], ["O", 0.5451, 0.7875, 0.7982], ["O", 0.1209, 0.789, 0.9625], ["O", 0.8586, 0.3553, 0.7255], ["O", 0.1281, 0.7898, 0.6697], ["Hf", 0.9138, 0.2168, 0.758], ["O", 0.1819, 0.3739, 0.9585], ["O", 0.9319, 0.5646, 0.7863], ["O", 0.9733, 0.455, 0.9598], ["Ti", 0.9815, 0.6739, 0.8618], ["Ti", 0.5292, 0.8572, 0.9375], ["Ti", 0.3392, 0.0317, 0.8907], ["O", 0.9316, 0.3456, 0.8951], ["O", 0.665, 0.8095, 0.6718], ["O", 0.2714, 0.3536, 0.8978], ["O", 0.158, 0.3468, 0.6692]]}, "definitions": "The barrier for holes is the channel's valence edge less the insulator's, and that for electrons is the insulator's conduction edge less the channel's. By our own rule, the glass's valence edge passes over one filled level for every 20 anions, which in oxides usually puts it 0.2 to 0.7 eV under the highest, and with nitrogen can put it further. Its conduction edge passes over up to as many empty levels that are spread over fewer than ten atoms.", "run_times": ["r²SCAN and HSE06 on the channel's crystal (4 atoms): 11 s on 16 vCPUs (Intel Xeon).", "melt, quench and vibrations of the glass with PET-MAD, 6 runs (105 atoms): 1,919 to 3,175 s each on 4 vCPUs (AMD EPYC).", "r²SCAN relaxation of the glass in the DFT code, 6 runs (105 atoms): 136 to 359 s each on 16 vCPUs (AMD EPYC).", "levels of the glass in the DFT code, once with HSE06 and twice with dielectric-dependent PBE0, 6 runs (105 atoms): 445 to 846 s each on 16 vCPUs (AMD EPYC, Intel Xeon).", "melt and quench of the insulator on the channel with PET-MAD, 10 runs (282 atoms): 1,068 to 2,437 s each on 16 vCPUs (AMD EPYC, Intel Xeon).", "r²SCAN relaxation of the stack in the DFT code, 10 runs (372 atoms): 495 to 902 s each on 16 vCPUs (AMD EPYC, Intel Xeon)."]}